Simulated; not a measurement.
{"formula": "MgMnS2", "space_group": "R3m", "property": "piezoelectric response", "method": {"name": "r²SCAN, from the Berry phases and stresses of strained cells, the Born charges and the vibrations at Γ, at 0 K, with those charges from Berry phases, and with the electronic permittivity in HSE06, in its magnetic order and averaged over that order's domains", "program": "dft", "known_error": "In our tests of r²SCAN on three crystals like wurtzite, d₃₃ was 2 to 20% from the measured one, and a soft crystal's coefficients, or those whose electrons' and atoms' parts largely cancel, can be much further off; none of those tests was on a magnet."}, "notes": ["Perturbation theory here doesn't take r²SCAN with spin, so the electronic permittivity, on which k² and g rest in part, is HSE06's. In our tests HSE06's electronic permittivity was 5% below the measured one in MnO, and 7 to 25% below PBEsol+U's in four oxides.", "The coefficients are the independent ones of one structural domain, in Voigt's notation, with x along a and y in the plane of a and b. e is for a held strain, and d for a free crystal. Both change sign in the inverted crystal.", "The remaining notes are on the crystal's structure and ground state.", "r²SCAN can choose the wrong magnetic order, or give one to a crystal that really has none."], "caution": "The crystal's structure or ground state is in some doubt; see the notes after the results.", "values": {"largest_longitudinal_e_C_per_m2": 0.27, "largest_longitudinal_d_pC_per_N": 4.8, "largest_shear_d_pC_per_N": 8.4, "size_of_hydrostatic_d_pC_per_N": 0.1, "largest_longitudinal_g_mV_m_per_N": 76.4, "largest_thickness_coupling_k2_percent": 1.2, "largest_shear_thickness_coupling_k2_percent": 3.2, "largest_clamped_film_e31f_C_per_m2": 0.26, "largest_harvesting_figure_GPa": 1.1, "e_C_per_m2": {"e15": 0.15, "e22": 0.19, "e31": 0.13, "e33": -0.27}, "d_pC_per_N": {"d15": 5.5, "d22": 3.2, "d31": 2.3, "d33": -4.7}, "elastic_constants_GPa": {"C11": 93.1, "C12": 47.5, "C13": 41.5, "C33": 98.4, "C44": 16.9, "C14": -8.2}}, "structure": {"cell": {"a": 3.968, "c": 19.458}, "sites": [["Mg", "3a", 0, 0, 0], ["Mn", "3a", 0, 0, 0.5], ["S", "3a", 0, 0, 0.3757], ["S", "3a", 0, 0, 0.8737]], "relaxed_in": "r²SCAN", "starting_structure": "a calculated one from the Alexandria database"}, "ground_state": {"method": "r²SCAN", "program": "dft", "energy_above_hull_meV_per_atom": 27, "magnetic_order": "antiferromagnetic"}, "notes_on_the_results": {"notes": ["The longitudinal e is largest in size along (x, y, z) = (0.00, 0.94, 0.34), at +0.27 C/m². Of that, −0.62 comes from the electrons with the atoms held, and +0.89 from the atoms' shifts.", "A plate's most nearly longitudinal thickness vibration has a coupling k² of up to 1.2%, with the plate's normal along (x, y, z) = (0.00, 0.94, 0.34). Along it, the static permittivity with the cell held is 6.9, and the stiffness against stretching is 99 GPa. A shear thickness vibration's k² is up to 3.2%, with the normal along a. Its motion is along (x, y, z) = (0.00, 0.82, −0.58), with an e of 0.24 C/m² in size and a stiffness at zero field of 28.6 GPa. The static permittivity along that normal is 6.9.", "In a film that its substrate holds in the plane, the transverse coefficient e₃₁,f, which is the charge on its faces for a stretch in the plane, is up to 0.26 C/m² in size, with the film's normal along (x, y, z) = (0.00, 0.94, 0.34). With that normal, e₃₁,f is −0.26 C/m² for a stretch along (x, y, z) = (0.00, −0.34, 0.94), against −0.25 for one across that. Of the −0.26, +0.57 comes from the electrons with the atoms held, and −0.83 from the atoms' shifts. The harvesting figure e₃₁,f²/ε is up to 1.1 GPa, with the normal along (x, y, z) = (0.00, 0.94, 0.34), where the film's relative permittivity is 7.0.", "In size, the largest longitudinal d is 4.8 pC/N, along (x, y, z) = (0.00, 0.94, 0.35). The largest voltage coefficient g of a plate with electrodes on its faces, which is d over the free crystal's permittivity, both along its normal, is 76.4 mV m/N, along (x, y, z) = (0.00, 0.94, 0.35). The largest shear coefficient of any cut is 8.4 pC/N in size, with the field along a, and the shear in a plane that contains the field. The hydrostatic coefficient, which is the polarisation that an equal pressure on all sides gives, is 0.1 pC/N in size. For a field along the polar axis, in whichever sense gives the larger result, the least of the three principal strain coefficients is −2.6 pC/N.", "For comparison, the crystal was relaxed again and calculated wholly in PBEsol, with a U of 3.9 eV on Mn. Its volume there is 1.0% larger. Its gap on the k-mesh is then 2.72 eV. That gives a largest longitudinal e of 0.31 C/m² and d of 6.0 pC/N. That relaxation, and any run in PBEsol with phonons or Berry phases, count in this record's times, but not in its values.", "The remaining notes are on the crystal's structure and ground state.", "A non-collinear magnetic order, of which none was calculated, is likely to be lower.", "In its magnetic order, a distortion shifts atoms by up to 0.02 Å, which is averaged out in the structure that is given.", "Without a U, the gap in r²SCAN of a compound with moments on an open d shell can be several times too narrow."]}, "run_times": {"this_property": ["r²SCAN finite-difference Γ-point phonons with their ground state (16 atoms, 40 k-points, spin-polarised): 3.6 min on 16 vCPUs (AMD EPYC).", "r²SCAN single point with Berry-phase polarisation, 34 runs (16 atoms, spin-polarised): from 8 s (4×4×4 k-mesh) to 60 s (100 k-points) on 16 vCPUs, summing to 19 min.", "HSE06 single point (16 atoms, 16 k-points, spin-polarised): 55 s on 16 vCPUs (Intel Xeon).", "HSE06 DFPT permittivity and Born charges with their ground state (16 atoms, 16 k-points, further k-points of its own for the field's response, spin-polarised): 4.8 min on 32 vCPUs (Intel Xeon).", "PBEsol+U single point (16 atoms, 36 k-points, spin-polarised): 27 s on 4 vCPUs (Intel Xeon).", "PBEsol+U single point (16 atoms, 120 k-points, spin-polarised): 21 s on 16 vCPUs (Intel Xeon).", "PBEsol+U relaxation (16 atoms, 36 k-points, spin-polarised, 4 steps): 20 s on 16 vCPUs (Intel Xeon).", "PBEsol+U single point with band energies, 2 runs (16 atoms, 120 k-points, spin-polarised): 17 s (bands at 18 k-points) and 61 s (bands at 76 k-points) on 16 vCPUs (Intel Xeon).", "PBEsol+U DFPT Γ-point phonons, permittivity and Born charges with their ground state (16 atoms, 40 k-points, further k-points of its own for the field's response, spin-polarised): 2.0 min on 16 vCPUs (Intel Xeon).", "PBEsol+U single point with Berry-phase polarisation, 5 runs (16 atoms, 4×4×4 k-mesh, spin-polarised): 29 to 35 s each on 4 vCPUs (Intel Xeon), summing to 2.7 min.", "PBEsol+U single point with Berry-phase polarisation, 4 runs (16 atoms, 4×4×4 k-mesh, spin-polarised): 6 to 22 s each on 16 vCPUs, summing to 64 s.", "Together these used 10 vCPU-hours."]}}